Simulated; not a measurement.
{"formula": "ZrSn2F8", "space_group": "C2/m", "property": "infrared spectrum", "method": {"name": "r²SCAN+rVV10, from the harmonic vibrations at Γ and the Born charges, with the response to a field in r²SCAN", "program": "dft", "known_error": "In our tests of r²SCAN on 200 measured infrared and Raman lines of 41 crystals, half of the frequencies were within 1.6% and nine in ten within 7%, soft ones worst, but no intensity was compared with a measurement."}, "notes": ["By symmetry, the optical modes are 9Ag + 6Bg, seen in Raman spectra alone; and 6Au + 9Bu, seen in infrared spectra alone.", "Only a few kinds of bond are examined in naming a mode's motion, so it may also stretch others.", "The lines are at their harmonic, transverse frequencies. Stability away from Γ wasn't calculated. Intensities are areas, averaged over directions and for a mole of the formula as it's written. A relative one has the largest as 100, and is null where symmetry forbids the line. Brackets give the direction of the field that is absorbed. Only the main shares of the kinetic energy are given.", "The values leave out spin–orbit coupling.", "The remaining notes are on the crystal's structure and ground state.", "The gap of a halide in r²SCAN+rVV10 is typically 25 to 35% too narrow, by our tests."], "caution": "Some of these results are doubtful; see the notes after them.", "structure": {"cell": {"a": 9.397, "b": 7.464, "c": 5.443, "beta": 105.57}, "sites": [["Zr", "2a", 0, 0, 0], ["Sn", "4i", 0.3627, 0, 0.6983], ["F", "4i", 0.1258, 0, 0.7521], ["F", "4i", 0.392, 0, 0.0919], ["F", "8j", 0.1265, 0.1933, 0.2102]], "relaxed_in": "r²SCAN+rVV10", "starting_structure": "a calculated one from the Alexandria database"}, "values": {"infrared_active_lines": 15, "strongest_line_cm-1": 434, "its_intensity_km_per_mol": 1159, "total_intensity_km_per_mol": 5060, "highest_polar_longitudinal_frequency_cm-1": 591, "lines": [{"frequency_cm-1": 25, "symmetry": "Bg", "relative_intensity": null, "raman_active": true, "kinetic_energy": "F 100%"}, {"frequency_cm-1": 82, "symmetry": "Bg", "relative_intensity": null, "raman_active": true, "kinetic_energy": "F 56%, Sn 44%"}, {"frequency_cm-1": 85, "symmetry": "Au (∥ b)", "relative_intensity": 2, "raman_active": false, "kinetic_energy": "F 83%"}, {"frequency_cm-1": 90, "symmetry": "Ag", "relative_intensity": null, "raman_active": true, "kinetic_energy": "Sn 70%, F 30%"}, {"frequency_cm-1": 94, "symmetry": "Bu (⊥ b)", "relative_intensity": 8, "raman_active": false, "kinetic_energy": "Sn 39%, F 37%, Zr 24%"}, {"frequency_cm-1": 103, "symmetry": "Au (∥ b)", "relative_intensity": 22, "raman_active": false, "kinetic_energy": "F 87%"}, {"frequency_cm-1": 115, "symmetry": "Bg", "relative_intensity": null, "raman_active": true, "kinetic_energy": "F 54%, Sn 46%"}, {"frequency_cm-1": 117, "symmetry": "Bu (⊥ b)", "relative_intensity": 5, "raman_active": false, "kinetic_energy": "F 56%, Sn 22%, Zr 22%"}, {"frequency_cm-1": 127, "symmetry": "Au (∥ b)", "relative_intensity": 48, "raman_active": false, "kinetic_energy": "F 78%, Sn 20%", "motion": "stretches Sn–F"}, {"frequency_cm-1": 134, "symmetry": "Ag", "relative_intensity": null, "raman_active": true, "kinetic_energy": "F 59%, Sn 41%"}, {"frequency_cm-1": 140, "symmetry": "Bu (⊥ b)", "relative_intensity": 35, "raman_active": false, "kinetic_energy": "F 83%, Sn 15%"}, {"frequency_cm-1": 164, "symmetry": "Ag", "relative_intensity": null, "raman_active": true, "kinetic_energy": "Sn 72%, F 28%"}, {"frequency_cm-1": 166, "symmetry": "Bg", "relative_intensity": null, "raman_active": true, "kinetic_energy": "F 93%"}, {"frequency_cm-1": 173, "symmetry": "Au (∥ b)", "relative_intensity": 0, "raman_active": false, "kinetic_energy": "F 75%, Zr 23%"}, {"frequency_cm-1": 194, "symmetry": "Bu (⊥ b)", "relative_intensity": 19, "raman_active": false, "kinetic_energy": "F 64%, Zr 30%"}, {"frequency_cm-1": 216, "symmetry": "Bu (⊥ b)", "relative_intensity": 7, "raman_active": false, "kinetic_energy": "F 79%, Zr 20%"}, {"frequency_cm-1": 223, "symmetry": "Bg", "relative_intensity": null, "raman_active": true, "kinetic_energy": "F 98%"}, {"frequency_cm-1": 231, "symmetry": "Au (∥ b)", "relative_intensity": 0, "raman_active": false, "kinetic_energy": "F 81%"}, {"frequency_cm-1": 231, "symmetry": "Ag", "relative_intensity": null, "raman_active": true, "kinetic_energy": "F 99%"}, {"frequency_cm-1": 238, "symmetry": "Ag", "relative_intensity": null, "raman_active": true, "kinetic_energy": "F 92%"}, {"frequency_cm-1": 286, "symmetry": "Bu (⊥ b)", "relative_intensity": 7, "raman_active": false, "kinetic_energy": "F 87%", "motion": "stretches Sn–F"}, {"frequency_cm-1": 301, "symmetry": "Ag", "relative_intensity": null, "raman_active": true, "kinetic_energy": "F 99%", "motion": "stretches Sn–F"}, {"frequency_cm-1": 368, "symmetry": "Bu (⊥ b)", "relative_intensity": 19, "raman_active": false, "kinetic_energy": "F 81%", "motion": "stretches Sn–F"}, {"frequency_cm-1": 403, "symmetry": "Ag", "relative_intensity": null, "raman_active": true, "kinetic_energy": "F 93%", "motion": "stretches Sn–F"}, {"frequency_cm-1": 413, "symmetry": "Bg", "relative_intensity": null, "raman_active": true, "kinetic_energy": "F 100%", "motion": "stretches Zr–F"}, {"frequency_cm-1": 434, "symmetry": "Au (∥ b)", "relative_intensity": 100, "raman_active": false, "kinetic_energy": "F 65%, Zr 34%", "motion": "stretches Zr–F"}, {"frequency_cm-1": 440, "symmetry": "Ag", "relative_intensity": null, "raman_active": true, "kinetic_energy": "F 100%", "motion": "stretches Zr–F and Sn–F"}, {"frequency_cm-1": 444, "symmetry": "Bu (⊥ b)", "relative_intensity": 81, "raman_active": false, "kinetic_energy": "F 72%, Zr 28%", "motion": "stretches Zr–F"}, {"frequency_cm-1": 474, "symmetry": "Bu (⊥ b)", "relative_intensity": 84, "raman_active": false, "kinetic_energy": "F 77%, Zr 22%", "motion": "stretches Zr–F"}, {"frequency_cm-1": 586, "symmetry": "Ag", "relative_intensity": null, "raman_active": true, "kinetic_energy": "F 100%", "motion": "stretches Zr–F and Sn–F"}]}, "ground_state": {"method": "r²SCAN+rVV10", "program": "dft", "energy_above_hull_meV_per_atom": 50, "magnetic_order": "none"}, "notes_on_the_results": {"notes": ["The second strongest line, at 474 cm⁻¹, is 84% as strong as the strongest, so a small error could make them change places.", "The Born charges, as means over directions and each element's atoms, are 5.22 for Zr, 3.03 for Sn and −1.41 for F. A line's dipole needn't follow from the mean Born charges, since their principal values run from −3.20 to −0.49 for F.", "The lowest vibration at Γ, at 25 cm⁻¹, is too near zero to tell whether the crystal would distort."]}, "run_times": {"this_property": ["r²SCAN+rVV10 finite-difference Γ-point phonons with their ground state (11 atoms, 48 k-points): 42 s on 16 vCPUs (Intel Xeon).", "r²SCAN DFPT permittivity and Born charges with their ground state (11 atoms, 48 k-points, further k-points of its own for the field's response): 17 s on 16 vCPUs (AMD EPYC).", "Together these used 16 vCPU-minutes."]}}